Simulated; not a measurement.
{"property": "adsorption energy", "adsorbate": "C4F8", "adsorbate_name": "octafluorocyclobutane", "adsorbate_formula": "C4F8", "surface": "θ-TaN(0001), with a full layer of NH in the places of the next N", "series": ["Adsorption of the fluorocarbons on θ-TaN(0001), with a full layer of NH in the places of the next N, changing the carbon frame", "Adsorption of C4F8 on NHx-ended nitrides, changing the nitride"], "definition": "The energy of the slab with one adsorbate, less those of the relaxed clean slab and the free adsorbate, so that a negative one means binding. It has no zero-point, thermal or spin–orbit term.", "method": "Plane-wave PAW DFT, with a dipole correction and Gaussian smearing of 0.2 eV, extrapolated to none. r²SCAN+rVV10 relaxed the slabs at a cutoff of 570 eV with a shifted 2×2 mesh, and their energies are single points with a shifted 3×3 mesh. rev-vdW-DF2 and vdW-DF2 each relaxed the lowest structure and its references again, with no search of its own (so a looser form may be lower in it) and with the slab scaled to its own lattice, at 510 eV (570 for vdW-DF2). The free adsorbate is in a box, at Γ with 0.01 eV of smearing, relaxed from a conformer that the learned potential OrbMol chose. The DFT code's cutoffs are the middle of a smooth edge, and its single points have its search for lower electronic states. The slab's runs have no spin.", "slab": "The slab was cut from the bulk crystal, with 7 atomic layers, and Ta outermost on both sides. The lowest 3 are held at the bulk's places. Its cell has 48 Ta, 48 N and 12 H, and one adsorbate on one side, which is 1.12 per nm².", "search": "The learned potential PET-MAD with D3 and another learned potential proposed poses from 240 starts and 48 further moves. DFT took a few steps in 10 trials, and went on to relax 4. The search was for the whole molecule, and didn't look for its reactions, whose products may lie much lower. Starts were put in contact, so a barrier may lie between the gas and a structure here.", "known_errors": "This sort of face wasn't checked against measurements. On others r²SCAN+rVV10 mostly bound small adsorbates too strongly, with mean errors of 23% for atoms, radicals and CO on bare metals, 31% for other molecules there and 41% on bare conducting compounds. Against the RPA on its own structures, on Cu, Ru, Mo and TiN, r²SCAN+rVV10 bound molecules more strongly by 0.42 eV on average (44%, in 38 cases), and atoms and radicals by 0.45 eV (12%, in 17). rev-vdW-DF2 did so by 21% and 13%. In 70 random cases, two searches that were at least as thorough as this one differed by over 0.05 eV in five (by up to 1.2 eV, or about 50%), and in a sixth only one of them found a minimum with the molecule whole. So a lower structure is missed in a few per cent or more. In 25 cases, 1.3 to 2 times the area moved the energy by 0.02 eV on average (1%), and 0.19 at most. On ten metallic faces two more held layers moved CO's and O's energies by 0.06 eV on average (2%), and by 0.13 at most.", "notes": ["θ-TaN has the structure of WC, and isn't the usual hexagonal phase, ε. Barrier films are mostly cubic or amorphous. The full, ordered layer is an idealised ending."], "adsorption_energy_eV": {"r²SCAN+rVV10": -0.38, "rev-vdW-DF2": -0.28, "vdW-DF2": -0.34}, "agreement": "The 3 functionals agree on the sign. They span 0.10 eV, or 26% of r²SCAN+rVV10's value.", "in_r²SCAN+rVV10": {"geometry": {"about": "A bond here is a distance within 0.4 Å of the sum of two covalent radii, or 0.3 Å with H.", "binding": "No atom of it is within bonding distance of the surface, and it has no ordinary hydrogen bond.", "pair_that_comes_nearest_to_a_bond_ang": {"adsorbate F to surface H": 2.4}, "height_of_its_lowest_F_over_the_outermost_N_ang": 2.94, "largest_move_in_the_slab_but_for_H_ang": {"N": 0.01}, "shortest_distance_to_its_periodic_images_ang": 6.49}, "parts_of_the_energy_eV": {"straining_the_slab": 0.0, "straining_the_adsorbate": 0.01, "between_its_periodic_images_without_the_slab": 0.0, "joining_the_two_in_those_shapes": -0.39}, "rVV10's_term_within_the_whole_eV": -0.32, "bader_charges_e": {"net_on_the_adsorbate's_atoms": -0.04}, "dipole_of_the_free_adsorbate_debye": 0.0, "work_function_clean_and_covered_eV": [2.97, 2.93], "structure": {"about": "In Å, from the slab's nearest atom, with z along the outward normal.", "cell_ang": [[10.15, 0.0, 0.0], [-5.075, 8.79, 0.0], [0.0, 0.0, 32.0]], "adsorbate": ["F -1.36 2.79 2.00", "C -0.83 2.21 3.09", "F -1.35 2.74 4.19", "C 0.74 2.16 3.09", "F 1.30 2.66 1.98", "F 1.30 2.70 4.17", "C 0.69 0.58 3.11", "F 1.17 0.05 4.24", "F 1.26 0.00 2.05", "C -0.88 0.63 3.06", "F -1.40 0.13 1.94", "F -1.48 0.09 4.13"], "nearest_atoms_of_the_slab": ["H 0.00 0.00 0.00", "H -0.01 2.98 0.00", "H 2.53 1.48 0.01", "H -2.54 1.49 0.01", "H -2.54 -1.44 0.01", "H 2.53 -1.44 0.01", "H -2.54 4.42 0.01", "H 2.53 4.42 0.01", "N -0.01 0.02 -1.01", "N -0.01 2.95 -1.01", "N -2.55 1.48 -1.00", "N 2.53 1.48 -1.00", "N -2.54 -1.45 -1.00", "N 2.53 -1.45 -1.00", "N -2.54 4.41 -1.00", "N 2.53 4.41 -1.00", "H -0.01 -2.90 0.01"]}}, "as_the_other_functionals_relaxed_it": {"rev-vdW-DF2": {"lattice_longer_by_percent": 0.3, "distance_from_its_F_to_H_ang": 2.47}, "vdW-DF2": {"lattice_longer_by_percent": 2.7, "distance_from_its_F_to_H_ang": 2.44}}, "orbital_levels_from_the_vacuum_eV": {"about": "An empty level within 1.2 eV of the vacuum is left out.", "r²SCAN+rVV10": {"free_adsorbate": {"highest_filled": -8.22, "lowest_empty": -1.9}}}, "runs_below": "They are those on the slab with its adsorbate, and any that ran out of memory. The references' had like inputs, and are left out with their warnings. The first steps were stopped after six on purpose, which the DFT code can call a failure.", "run_times": ["relaxations with a learned potential, and not DFT (120 atoms): 55 s on one shared H100.", "search for poses with the learned potential PET-MAD-S 1.6.0 and D3 (120 atoms): 1,164 s on 16 vCPUs (Intel Xeon).", "r²SCAN+rVV10 first steps from several poses in the DFT code, 3 runs (120 atoms): 764 to 1,476 s each on 8 vCPUs (AMD EPYC, Intel Xeon).", "r²SCAN+rVV10 relaxation, 4 runs (120 atoms): 130 to 765 s each on 8 vCPUs (AMD EPYC).", "run in the DFT code that needed more memory, 2 runs: 1,156 to 1,282 s each on 8 vCPUs (AMD EPYC).", "r²SCAN+rVV10 single point (120 atoms): 474 s on 16 vCPUs (AMD EPYC).", "r²SCAN+rVV10 single point, 3 runs (120 atoms): 874 to 1,837 s each on 8 vCPUs (AMD EPYC, Intel Xeon).", "rev-vdW-DF2 relaxation (120 atoms): 968 s on 8 vCPUs (Intel Xeon).", "rev-vdW-DF2 single point (120 atoms): 158 s on 8 vCPUs (AMD EPYC).", "vdW-DF2 relaxation (120 atoms): 805 s on 8 vCPUs (Intel Xeon).", "vdW-DF2 single point (120 atoms): 205 s on 8 vCPUs (AMD EPYC)."]}